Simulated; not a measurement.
{"formula": "C12H10BiBr3N2", "space_group": "P-1", "property": "band gap", "method": {"name": "HSE06, without phonons or spin–orbit coupling, but for the values that name the coupling", "program": "dft", "known_error": "In our tests on 150 semiconductors to which it gave 1 to 4 eV, HSE06 missed the measured gap by 0.3 eV on average, and was up to about 1 eV too narrow in ionic ones."}, "notes": ["HSE06's band edges were sought on its k-mesh, at points where the ground state's bands lie at or near their edges, and where its own levels pointed to a narrower gap. So a place that symmetry doesn't fix is usually taken from those bands, and is only rough.", "The change that spin–orbit coupling makes to the gap is from HSE06 made self-consistent with it.", "In our tests on 16 gaps under 4 eV, HSE06 with the coupling was 0.2 eV narrower than measured on average, and it can be 1 eV narrower in an ionic crystal.", "Coordinates of k are in the reciprocal axes of the conventional cell."], "values": {"band_gap_eV": 2.97, "gap_type": "indirect", "valence_top_at": "zone-boundary point k = (0.5, 0, 0.5)", "conduction_bottom_at": "zone-boundary point k = (0, 0, 0.5)", "least_direct_gap_eV": 3.08, "least_direct_gap_at": "near k = (0.22, −0.01, 0.39)", "band_gap_with_spin_orbit_eV": 2.91, "least_direct_gap_with_spin_orbit_eV": 2.99}, "structure": {"cell": {"a": 9.042, "b": 9.17, "c": 10.034, "alpha": 77.6, "beta": 65.06, "gamma": 75.39}, "sites": [["N", "2i", 0.0991, 0.1455, 0.2057], ["N", "2i", 0.2596, 0.227, 0.7429], ["H", "2i", 0.0568, 0.6744, 0.8584], ["H", "2i", 0.0992, 0.5201, 0.1286], ["H", "2i", 0.1686, 0.3913, 0.606], ["H", "2i", 0.2646, 0.98, 0.2729], ["H", "2i", 0.3203, 0.5834, 0.6027], ["H", "2i", 0.3292, 0.5835, 0.1434], ["H", "2i", 0.3654, 0.0767, 0.8777], ["H", "2i", 0.4314, 0.1573, 0.2685], ["H", "2i", 0.472, 0.7476, 0.1162], ["H", "2i", 0.509, 0.338, 0.3131], ["C", "2i", 0.0531, 0.2938, 0.1674], ["C", "2i", 0.14, 0.4011, 0.1606], ["C", "2i", 0.2336, 0.1005, 0.2395], ["C", "2i", 0.2493, 0.3655, 0.6664], ["C", "2i", 0.2793, 0.3564, 0.1979], ["C", "2i", 0.3258, 0.2009, 0.2374], ["C", "2i", 0.3346, 0.4719, 0.6647], ["C", "2i", 0.3599, 0.1901, 0.8175], ["C", "2i", 0.3654, 0.4715, 0.1953], ["C", "2i", 0.4376, 0.4362, 0.744], ["C", "2i", 0.4503, 0.2893, 0.8205], ["C", "2i", 0.4775, 0.4488, 0.2564], ["Bi", "2i", 0.0812, 0.0422, 0.7582], ["Br", "2i", 0.0534, 0.7502, 0.4162], ["Br", "2i", 0.2061, 0.8257, 0.978], ["Br", "2i", 0.3334, 0.8928, 0.5422]], "relaxed_in": "r²SCAN+rVV10", "starting_structure": "a measured one from the Crystallography Open Database"}, "ground_state": {"method": "r²SCAN+rVV10", "program": "dft", "energy_above_hull_meV_per_atom": 207, "band_gap_eV": 2.31, "band_gap_with_spin_orbit_eV": 2.26, "magnetic_order": "none"}, "run_times": {"this_property": ["HSE06 single point with band energies, 2 runs (56 atoms): 37 s (8 k-points, bands at 2 k-points) and 65 s (12 k-points, bands at 7 k-points) on 32 vCPUs (AMD EPYC).", "HSE06+SOC single point with band energies (56 atoms, 8 k-points, bands at 2 k-points): 13 min on 8 vCPUs (AMD EPYC).", "Together these used 2.6 vCPU-hours."]}}